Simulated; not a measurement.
{"formula": "FrIrCl6", "space_group": "R-3m", "property": "Mössbauer parameters", "of": {"nucleus": "193Ir"}, "method": {"name": "r²SCAN+rVV10", "program": "dft", "known_error": "These runs use the DFT code's usual PAW data, as the ground state did."}, "notes": ["The hyperfine field rests on the calculated magnetic order, leaves out its orbital and dipolar parts, which can be as large, and isn't given as a value. It has hardly been tested at this nucleus, and may be several times off.", "Spin–orbit coupling is left out, which can move the gradients at and beside Ir. In our tests it moved some heavy elements' by next to nothing, and Bi's in Bi₂Se₃ by over half.", "The gradients are those of the magnetic state, whose order, uneven filling of the orbitals or slight distortion can give a site a gradient or an asymmetry that the structure's symmetry forbids.", "The gradient at Ir depends on how its open d shell is filled, which spin–orbit coupling, left out here, can change. In our tests on four salts of Fe with nearly degenerate d orbitals, the splittings were mostly 1.6 to 3 times too large.", "The remaining notes are on the crystal's structure and ground state.", "Nearly all the compounds of Fr from which the hull is built are copies of like elements' compounds, so a missing competing phase is likelier than usual.", "Without a U, r²SCAN+rVV10 can turn an insulating oxide or halide with moments into a metal.", "The magnetic orders were compared without spin–orbit coupling, which is strong on Ir, and can change which is lowest.", "r²SCAN+rVV10 can give a metal moments that are too large, or that the real one lacks, and can choose the wrong order."], "caution": "The crystal's structure or ground state is in some doubt; see the notes after the results.", "values": {"sites": {"Ir": {"isomer_shift_mm_per_s": -0.35, "quadrupole_splitting_mm_per_s": 1.36, "Vzz_1e21_V_per_m2": 8.82, "asymmetry": 0, "Vzz_axis": "along c", "contact_hyperfine_field_T": null}}}, "structure": {"cell": {"a": 6.703, "c": 18.034}, "sites": [["Fr", "3a", 0, 0, 0], ["Ir", "3b", 0, 0, 0.5], ["Cl", "18h", 0.1625, 0.8375, 0.427]], "relaxed_in": "r²SCAN+rVV10", "starting_structure": "a guess, made by putting other elements into another crystal's structure, with its cell estimated from like compounds, by learned potentials and a fit to DFT's volumes"}, "ground_state": {"method": "r²SCAN+rVV10", "program": "dft", "energy_above_hull_meV_per_atom": 33, "magnetic_order": "ferromagnetic"}, "notes_on_the_results": {"notes": ["The parameters are for atoms at rest. Velocities are for the γ ray of 73 keV. The splitting has the sign of eQVzz, for the ground level's tabulated quadrupole moment Q of +751 mb (Stone, IAEA, INDC(NDS)-0833, 2021).", "At Ir the calculation gives a contact hyperfine field of −36.3 T, counted as positive along the crystal's net spin moment.", "By Löwdin's projections in the DFT code, Ir's d orbitals hold 7.23 electrons, and dxy + dx²−y² − (dxz + dyz)/2 − dz² is +0.10, with z along the axis of Vzz. These counts move charge from anions to cations, so they compare only between sites with like neighbours, and to about 0.03 electron. A positive imbalance makes Vzz more positive, but uneven p orbitals, which aren't counted, often outweigh it.", "The isomer shift is against Ir metal, from the density at the nucleus by a straight line that is fitted to the measured shifts of 7 sites. So few sites make the known error itself unsure, and five of them are complex ions, which we calculated in salts of our own choice.", "The remaining notes are on the crystal's structure and ground state.", "The Ir ions lie on a symmetry axis and, by a rough count from the net moment, may have their d level partly filled. Uniform strains that split it led to no clearly lower state, but no run started from a Jahn–Teller distortion that alternates from ion to ion. So r²SCAN+rVV10 could have missed a gap that needs such a distortion, or an order of the orbitals or charges.", "By the formula's charges, its Ir has four 5d electrons, and in an octahedron spin–orbit coupling usually leaves such an ion with no moment (J = 0). So the real crystal may well have no moments on Ir, and no order of them. In our tests K₂OsBr₆ and Ba₂YIrO₆ kept their moments even with the coupling, though both are really non-magnetic (Warzanowski et al., doi:10.1103/PhysRevB.108.125120, 2023; and Hammerath et al., arXiv:1707.06027, 2017)."]}, "run_times": {"this_property": ["r²SCAN+rVV10 single point with electric field gradients (8 atoms, 12×12×12 k-mesh, spin-polarised): 53 s on 16 vCPUs (Intel Xeon).", "r²SCAN+rVV10 single point with electric field gradients on a coarser k-mesh as a check (8 atoms, 1,024 k-points, spin-polarised): 2.2 min on 4 vCPUs (Intel Xeon).", "r²SCAN+rVV10 single point (8 atoms, 8×8×8 k-mesh, spin-polarised): 17 s on 16 vCPUs (AMD EPYC).", "Together these used 27 vCPU-minutes."]}}